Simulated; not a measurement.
{"material": "Zn(0001) on LaAlO₃(10−14) (rhombohedral perovskite structure)", "family": "metal films on oxides and halides", "design": {"metal": "Zn(0001)", "substrate": "LaAlO3(10-14)"}, "interface": "Zn(0001) on LaAlO₃(10−14) (rhombohedral perovskite structure)", "metal_structure": "hcp", "model": "A clean film on a clean face, at 0 K. It is strained to a common cell with at least six of its atoms to a layer, and never to a smaller one or a multiple of that, even where the two lattices match, so it usually meets the face at many different sites. The work of adhesion is the work to part them, or twice the metal's surface energy if that is less. The contact angle follows from it by the Young–Dupré equation.", "method": "r²SCAN+rVV10 with PAW at 450 eV, in the DFT code. The learned potential PET-MAD searched for the face's reconstruction and the film's placing, and DFT relaxed the lowest that it found, with the ceramic's lower half held and the film's outer layers rigid. There is no dipole correction. Each material's crystal and surface energy, and an insulator's band edges, were calculated once beforehand, and aren't among this design's timed runs.", "check_against_measurements": {"summary": "The work of adhesion was compared with published wetting, mostly read at second hand (Harding 1970, Ogino 1973, Li 1992, Gladkikh 2015, and others). Nearly all is of liquid drops, whose works were divided by 0.78, the median ratio of the liquids' measured tensions to the calculated surface energies. On 46 pairs, changes were 0.73 J/m² off, against 0.84 for predicting none, but changes of substrate alone were no better than predicting none, and Fe, Co and Ni on silica came out about 1 J/m² too low. So the least change is supported only for a change of metal. A single contact angle, fitted to all pairs, does better, at 0.60. Pairs that reacted in the laboratory were left out, though some are allowed here, such as Ti on MgO. The angle was not scored, and the height and the barrier are unchecked. Three pairs that were found later, on Y₂O₃ and BaTiO₃, were missed by 0.4 to 0.6 J/m², and leave those figures nearly as they are. Only 16 of the listed crystals were compared, so the rest are unchecked, as are films of Sb, Bi and compounds.", "properties": {"work of adhesion": {"bar": "missed, with an error in a change of 0.73 J/m² where at most 0.45 was allowed, and 73% of signs right where 80% were needed", "least_change_taken_as_resolved": "0.8 J/m²"}}, "failed": {"a work of adhesion's change between two substrates": "an error in a change of 0.68 J/m², against a bar of 0.45 and 0.60 for predicting no change"}}, "work_of_adhesion_J_per_m2": 0.8, "work_to_part_J_per_m2": 0.8, "work_to_part_before_sides_relax_J_per_m2": 1.0, "work_to_part_by_PET_MAD_J_per_m2": 0.67, "given_back_as_sides_relax_J_per_m2": {"film": 0.13, "ceramic": 0.06}, "contact_angle_degrees": 67, "metal_surface_energy_J_per_m2": 0.58, "ceramic_surface_energy_mean_of_both_faces_J_per_m2": 1.85, "first_layer_above_highest_ceramic_atom_angstrom": 2.35, "first_layer_to_nearest_ceramic_atom": {"Zn–O": {"least_angstrom": 2.02, "mean_angstrom": 3.03, "film_atoms": 14, "film_atoms_near_the_least": 4, "near_means_within_angstrom": 0.35}, "Zn–La": {"least_angstrom": 3.42, "mean_angstrom": 3.79, "film_atoms": 14, "film_atoms_near_the_least": 9, "near_means_within_angstrom": 0.35}, "Zn–Al": {"least_angstrom": 3.14, "mean_angstrom": 3.98, "film_atoms": 14, "film_atoms_near_the_least": 2, "near_means_within_angstrom": 0.35}}, "in_the_top_angstrom_of_a_cell_of_the_bare_face": "4 O and 2 La", "area_angstrom2": 81.0, "film_principal_strains": [0.0427, -0.065], "angle_as_laid_between_film_shortest_in_plane_bond_and_face_shortest_repeat_degrees": 25.2, "k_mesh": [3, 3, 1], "electron_barrier_with_HSE06_edges_eV": 1.13, "ceramic_HSE06_gap_on_its_mesh_eV": 5.29, "barrier_range_over_the_middle_atoms_eV": 0.26, "barrier_definition": "The bulk's HSE06 conduction edge, lined up on the electrostatic potential at the slab's middle atoms, less the slab's r²SCAN+rVV10 Fermi level. The range is the span of those atoms' line-ups. That span is between single sites of a thin, relaxed slab, and isn't the mean's error. In 173 test designs the innermost atoms alone moved the mean by at most about 0.25 eV.", "bulk_HSE06_and_r2SCAN_edges_seconds_on_16_CPUs": 36, "crystals": ["LaAlO₃ is indexed in R-3c, with a = 5.353 Å, c = 13.077 Å, as DFT relaxed it. It started from the Crystallography Open Database's entry 1521190, which PET-MAD relaxed first."], "structure_relaxed_by_PET_MAD": {"cell_angstrom": [[-9.266, 0.0, 0.0], [-3.081, -8.739, 0.0], [0.0, 0.0, 30.927]], "elements": ["O", "O", "O", "O", "La", "La", "Al", "Al", "Al", "Al", "La", "La", "O", "O", "O", "O", "O", "O", "O", "O", "O", "O", "O", "O", "La", "La", "La", "La", "Al", "Al", "Al", "Al", "O", "O", "O", "O", "O", "O", "O", "O", "O", "O", "O", "O", "La", "La", "La", "La", "Al", "Al", "Al", "Al", "O", "O", "O", "O", "O", "O", "O", "O", "O", "O", "O", "O", "La", "La", "Al", "Al", "La", "La", "Al", "Al", "O", "O", "O", "O", "O", "O", "O", "O", "Zn", "Zn", "Zn", "Zn", "Zn", "Zn", "Zn", "Zn", "Zn", "Zn", "Zn", "Zn", "Zn", "Zn", "Zn", "Zn", "Zn", "Zn", "Zn", "Zn", "Zn", "Zn", "Zn", "Zn", "Zn", "Zn", "Zn", "Zn", "Zn", "Zn", "Zn", "Zn", "Zn", "Zn", "Zn", "Zn", "Zn", "Zn", "Zn", "Zn", "Zn", "Zn", "Zn", "Zn", "Zn", "Zn", "Zn", "Zn", "Zn", "Zn", "Zn", "Zn", "Zn", "Zn", "Zn", "Zn"], "positions_angstrom": [[-8.274, -7.912, 5.5], [-2.1, -3.542, 5.5], [-7.125, -2.988, 5.5], [-4.033, -7.357, 5.5], [-6.18, -1.087, 6.442], [-3.088, -5.456, 6.442], [-6.291, -4.184, 6.59], [-3.198, -8.553, 6.59], [-2.95, -2.358, 6.59], [-9.124, -6.727, 6.59], [-6.166, -7.653, 6.442], [-9.259, -3.283, 6.442], [-10.776, -7.679, 6.476], [-4.602, -3.309, 6.476], [-1.564, -1.055, 6.476], [-7.738, -5.425, 6.476], [-3.945, -1.035, 7.612], [-10.119, -5.405, 7.612], [-5.375, -5.561, 7.612], [-8.467, -1.192, 7.612], [-8.512, -7.495, 8.087], [-2.338, -3.126, 8.087], [-6.812, -3.35, 8.087], [-3.719, -7.72, 8.087], [-1.53, -1.082, 9.212], [-7.704, -5.452, 9.212], [-4.616, -3.268, 9.212], [-10.79, -7.638, 9.212], [-7.697, -8.734, 9.183], [-10.79, -4.365, 9.183], [-7.71, -2.17, 9.183], [-4.617, -6.54, 9.183], [-6.096, -7.725, 9.175], [-9.189, -3.355, 9.175], [-6.226, -0.996, 9.175], [-3.133, -5.365, 9.175], [-5.511, -5.448, 10.459], [-8.604, -1.079, 10.459], [-3.884, -1.201, 10.459], [-10.058, -5.57, 10.459], [-8.339, -7.633, 10.608], [-2.165, -3.263, 10.608], [-6.884, -3.141, 10.608], [-3.792, -7.511, 10.608], [-6.154, -1.07, 11.813], [-3.058, -5.441, 11.81], [-6.148, -7.638, 11.814], [-9.234, -3.25, 11.813], [-6.15, -4.364, 11.877], [-12.32, -8.727, 11.88], [-3.07, -2.165, 11.878], [-9.236, -6.526, 11.878], [-10.714, -7.708, 11.918], [-4.547, -3.355, 11.912], [-1.579, -0.992, 11.915], [-7.753, -5.355, 11.913], [-3.976, -1.008, 12.993], [-10.122, -5.362, 13.008], [-5.359, -5.589, 13.01], [-8.423, -1.218, 12.99], [-6.796, -3.35, 13.508], [-3.7, -7.715, 13.468], [-8.496, -7.472, 13.501], [-2.328, -3.114, 13.472], [-1.512, -1.059, 14.637], [-7.691, -5.416, 14.655], [-4.526, -0.122, 14.447], [-10.696, -4.445, 14.431], [-4.584, -3.306, 14.616], [-10.753, -7.59, 14.615], [-7.772, -2.018, 14.454], [-4.685, -6.445, 14.424], [-6.101, -7.709, 14.527], [-9.199, -3.265, 14.546], [-6.178, -1.016, 14.555], [-3.085, -5.398, 14.515], [-5.505, -5.357, 15.628], [-8.612, -0.818, 15.563], [-3.716, -1.322, 15.572], [-9.902, -5.565, 15.62], [-7.411, -7.991, 18.183], [-9.353, -9.904, 18.354], [-11.271, -11.757, 18.113], [-5.766, -3.615, 18.148], [-7.842, -5.52, 18.449], [-9.871, -7.449, 18.322], [-11.779, -9.319, 17.553], [-13.749, -11.131, 18.187], [-10.235, -5.029, 17.518], [-12.312, -6.781, 18.278], [-14.156, -8.554, 18.113], [-6.927, -10.45, 17.519], [-12.533, -4.169, 18.122], [-5.487, -6.14, 17.467], [-6.6, -7.012, 20.664], [-8.581, -8.856, 20.748], [-10.566, -10.72, 20.7], [-8.104, -11.405, 20.652], [-7.048, -4.474, 20.784], [-9.06, -6.332, 20.746], [-11.061, -8.24, 20.545], [-13.027, -10.103, 20.662], [-9.52, -3.909, 20.152], [-11.531, -5.696, 20.654], [-13.458, -7.58, 20.757], [-6.234, -9.553, 20.041], [-14.937, -11.932, 20.765], [-4.736, -5.216, 19.949], [-7.203, -8.347, 23.056], [-9.187, -10.22, 23.056], [-11.171, -12.092, 23.056], [-5.662, -3.977, 23.056], [-7.646, -5.85, 23.056], [-9.63, -7.723, 23.056], [-11.614, -9.595, 23.056], [-13.598, -11.468, 23.056], [-10.074, -5.226, 23.056], [-12.058, -7.098, 23.056], [-14.042, -8.971, 23.056], [-6.759, -10.844, 23.056], [-12.501, -4.602, 23.056], [-5.219, -6.474, 23.056], [-6.689, -6.89, 25.427], [-8.673, -8.763, 25.427], [-10.657, -10.636, 25.427], [-8.23, -11.26, 25.427], [-7.132, -4.394, 25.427], [-9.116, -6.266, 25.427], [-11.101, -8.139, 25.427], [-13.085, -10.012, 25.427], [-9.56, -3.769, 25.427], [-11.544, -5.642, 25.427], [-13.528, -7.515, 25.427], [-6.246, -9.387, 25.427], [-15.069, -11.884, 25.427], [-4.705, -5.018, 25.427]]}, "structure_relaxed_by_DFT": {"cell_angstrom": [[-9.266, 0.0, 0.0], [-3.081, -8.739, 0.0], [0.0, 0.0, 30.927]], "elements": ["O", "O", "O", "O", "La", "La", "Al", "Al", "Al", "Al", "La", "La", "O", "O", "O", "O", "O", "O", "O", "O", "O", "O", "O", "O", "La", "La", "La", "La", "Al", "Al", "Al", "Al", "O", "O", "O", "O", "O", "O", "O", "O", "O", "O", "O", "O", "La", "La", "La", "La", "Al", "Al", "Al", "Al", "O", "O", "O", "O", "O", "O", "O", "O", "O", "O", "O", "O", "La", "La", "Al", "Al", "La", "La", "Al", "Al", "O", "O", "O", "O", "O", "O", "O", "O", "Zn", "Zn", "Zn", "Zn", "Zn", "Zn", "Zn", "Zn", "Zn", "Zn", "Zn", "Zn", "Zn", "Zn", "Zn", "Zn", "Zn", "Zn", "Zn", "Zn", "Zn", "Zn", "Zn", "Zn", "Zn", "Zn", "Zn", "Zn", "Zn", "Zn", "Zn", "Zn", "Zn", "Zn", "Zn", "Zn", "Zn", "Zn", "Zn", "Zn", "Zn", "Zn", "Zn", "Zn", "Zn", "Zn", "Zn", "Zn", "Zn", "Zn", "Zn", "Zn", "Zn", "Zn", "Zn", "Zn"], "positions_angstrom": [[-8.274, -7.912, 5.5], [-2.1, -3.542, 5.5], [-7.125, -2.988, 5.5], [-4.033, -7.357, 5.5], [-6.18, -1.087, 6.442], [-3.088, -5.456, 6.442], [-6.291, -4.184, 6.59], [-3.198, -8.553, 6.59], [-2.95, -2.358, 6.59], [-9.124, -6.727, 6.59], [-6.166, -7.653, 6.442], [-9.259, -3.283, 6.442], [-10.776, -7.679, 6.476], [-4.602, -3.309, 6.476], [-1.564, -1.055, 6.476], [-7.738, -5.425, 6.476], [-3.945, -1.035, 7.612], [-10.119, -5.405, 7.612], [-5.375, -5.561, 7.612], [-8.467, -1.192, 7.612], [-8.512, -7.495, 8.087], [-2.338, -3.126, 8.087], [-6.812, -3.35, 8.087], [-3.719, -7.72, 8.087], [-1.53, -1.082, 9.212], [-7.704, -5.452, 9.212], [-4.616, -3.268, 9.212], [-10.79, -7.638, 9.212], [-7.697, -8.734, 9.183], [-10.79, -4.365, 9.183], [-7.71, -2.17, 9.183], [-4.617, -6.54, 9.183], [-6.096, -7.725, 9.175], [-9.189, -3.355, 9.175], [-6.226, -0.996, 9.175], [-3.133, -5.365, 9.175], [-5.511, -5.448, 10.459], [-8.604, -1.079, 10.459], [-3.884, -1.201, 10.459], [-10.058, -5.57, 10.459], [-8.339, -7.633, 10.608], [-2.165, -3.263, 10.608], [-6.884, -3.141, 10.608], [-3.792, -7.511, 10.608], [-6.155, -1.077, 11.843], [-3.059, -5.449, 11.835], [-6.152, -7.646, 11.842], [-9.234, -3.263, 11.841], [-6.148, -4.367, 11.887], [-12.318, -8.73, 11.889], [-3.067, -2.171, 11.888], [-9.235, -6.534, 11.888], [-10.712, -7.717, 11.894], [-4.543, -3.362, 11.893], [-1.58, -0.99, 11.895], [-7.753, -5.358, 11.891], [-3.98, -0.997, 12.973], [-10.131, -5.354, 12.978], [-5.342, -5.614, 12.986], [-8.411, -1.237, 12.973], [-6.789, -3.363, 13.493], [-3.692, -7.729, 13.463], [-8.496, -7.482, 13.49], [-2.326, -3.117, 13.462], [-1.513, -1.075, 14.66], [-7.681, -5.439, 14.682], [-4.519, -0.143, 14.45], [-10.69, -4.462, 14.421], [-4.589, -3.322, 14.651], [-10.752, -7.611, 14.655], [-7.773, -2.035, 14.445], [-4.68, -6.455, 14.418], [-6.099, -7.724, 14.504], [-9.198, -3.281, 14.512], [-6.175, -1.032, 14.526], [-3.079, -5.405, 14.487], [-5.503, -5.368, 15.595], [-8.611, -0.848, 15.545], [-3.704, -1.358, 15.545], [-9.886, -5.597, 15.571], [-7.245, -8.058, 18.073], [-9.214, -9.969, 18.118], [-11.182, -11.881, 18.046], [-5.643, -3.686, 18.153], [-7.682, -5.602, 18.263], [-9.709, -7.506, 18.172], [-11.66, -9.421, 17.562], [-13.632, -11.265, 18.072], [-10.08, -5.043, 17.518], [-12.15, -6.872, 18.075], [-14.055, -8.681, 18.125], [-6.753, -10.51, 17.555], [-12.48, -4.321, 18.025], [-5.273, -6.169, 17.486], [-6.617, -6.761, 20.461], [-8.638, -8.633, 20.478], [-10.607, -10.505, 20.453], [-8.157, -11.119, 20.485], [-7.064, -4.248, 20.479], [-9.069, -6.144, 20.49], [-11.081, -8.031, 20.428], [-13.033, -9.878, 20.395], [-9.511, -3.656, 20.387], [-11.48, -5.516, 20.375], [-13.477, -7.384, 20.481], [-6.216, -9.271, 20.362], [-15.01, -11.759, 20.442], [-4.633, -4.895, 20.343], [-7.169, -8.218, 22.81], [-9.153, -10.09, 22.81], [-11.137, -11.963, 22.81], [-5.628, -3.848, 22.81], [-7.612, -5.721, 22.81], [-9.597, -7.593, 22.81], [-11.581, -9.466, 22.81], [-13.565, -11.339, 22.81], [-10.04, -5.096, 22.81], [-12.024, -6.969, 22.81], [-14.008, -8.842, 22.81], [-6.726, -10.714, 22.81], [-12.467, -4.472, 22.81], [-5.185, -6.345, 22.81], [-6.656, -6.761, 25.18], [-8.64, -8.634, 25.18], [-10.624, -10.506, 25.18], [-8.196, -11.131, 25.18], [-7.099, -4.264, 25.18], [-9.083, -6.137, 25.18], [-11.067, -8.009, 25.18], [-13.051, -9.882, 25.18], [-9.526, -3.64, 25.18], [-11.51, -5.513, 25.18], [-13.494, -7.385, 25.18], [-6.212, -9.258, 25.18], [-15.035, -11.755, 25.18], [-4.672, -4.888, 25.18]]}, "run_times": ["search of a film's placings with PET-MAD (136 atoms): 181 s on 16 vCPUs (AMD EPYC).", "r²SCAN+rVV10 relaxation of a slab, 5 runs (56 to 136 atoms): 60 to 1,312 s each on 16 vCPUs (AMD EPYC, Intel Xeon).", "r²SCAN+rVV10 levels of a slab (136 atoms): 241 s on 16 vCPUs (Intel Xeon)."]}